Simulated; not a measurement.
{"formula": "CaLa4Al2", "space_group": "R-3m", "property": "Bader charges", "method": {"name": "r²SCAN, with Bader's analysis of the density", "program": "our DFT code", "known_error": "In our tests on over 100 crystals, our DFT code's and VASP's mean charges of an element differed by 0.01 e in the median, and by about 0.3 e at most, in perchlorates, where our DFT code's match a calculation with all the electrons."}, "notes": ["Sites are numbered by element in the order of the structure's list, and are given only where an element's atoms differ by 0.05 e or more.", "A Bader charge is not an oxidation state: in a salt it's usually smaller, and in an alloy it also counts how the atoms share the space.", "Our own script averages the atoms' charges, and gives any maximum of the density on a bond between two like atoms of a non-metal or metalloid to those atoms.", "Electrons between the atoms, as in an electride, count as an atom's unless the density has a maximum there."], "values": {"mean_charges_e": {"Ca": 1.19, "La": 0.68, "Al": -1.96}, "charges_of_unlike_sites_e": {"La1": 0.5, "La2": 0.86}, "mean_basin_volumes_Å3": {"Ca": 16.6, "La": 31.6, "Al": 39.7}}, "structure": {"cell": {"a": 5.443, "c": 26.032}, "sites": [["Ca", "3a", 0, 0, 0], ["La", "6c", 0, 0, 0.1444], ["La", "6c", 0, 0, 0.3976], ["Al", "6c", 0, 0, 0.2674]], "relaxed_in": "r²SCAN", "starting_structure": "a calculated one from the Alexandria database"}, "ground_state": {"method": "r²SCAN", "program": "our DFT code", "energy_above_hull_meV_per_atom": 67, "magnetic_order": "none"}, "run_times": {"this_property": ["Our DFT code, r²SCAN single point with Bader charges (7 atoms, 500 k-points): 18 s on 4 vCPUs (AMD EPYC)."]}}